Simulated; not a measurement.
{"formula": "NiRhPd", "space_group": "Cm", "property": "magnetic ground state among collinear orders", "method": {"name": "r²SCAN", "program": "dft", "known_error": "On metals of V to Ni other than oxides and halides in our tests, it told rightly whether a magnet has a net moment or is an antiferromagnet in 82 of 96, made strong magnets' net moments 14% too large on average, and gave moments to 13 of 22 that have no magnetic order. Its competing phases and elements may have used any of our builds. Put on one zero, their energies agreed within 0.13 meV per atom in nine of ten, but about one magnetic run in fifty ended in another state."}, "notes": ["The moments are spins alone, and a site's is that within a sphere whose radius is about 0.4 of its atom's shortest bond.", "A label such as Ni1 counts that element's sites, in the structure's order.", "Moments that are too large can reverse the polarisation's sign, as they do in iron.", "In our tests r²SCAN made most magnetic metals' net moments too large, a few by over half. A weak moment can be several times too large, and even a large one may not be real."], "caution": "Some of these results are doubtful; see the notes after them.", "structure": {"cell": {"a": 8.835, "b": 2.68, "c": 7.423, "beta": 114.94}, "sites": [["Ni", "2a", 0, 0, 0], ["Ni", "2a", 0.3463, 0, 0.1648], ["Rh", "2a", 0.0017, 0, 0.4793], ["Rh", "2a", 0.6677, 0, 0.3054], ["Pd", "2a", 0.3389, 0, 0.6638], ["Pd", "2a", 0.6731, 0, 0.8476]], "relaxed_in": "r²SCAN", "starting_structure": "a calculated one from the Alexandria database"}, "values": {"magnetic_order": "ferromagnetic", "kind_of_order_is_decided_in_this_method": true, "net_moment_μB_per_formula_unit": 2.16, "magnetisation_T": 0.63, "site_moments_μB": {"Ni1": 1.06, "Ni2": 1.01, "Rh1": 0.87, "Rh2": 0.93, "Pd1": 0.31, "Pd2": 0.34}, "spin_polarisation_at_fermi_level_percent": -46, "list_of_orders": [{"order": "parallel spins", "energy_meV_per_magnetic_atom": 0}, {"order": "spins opposed in none of the Ni1–Ni2 pairs at 2.56 Å, none of the Ni2–Rh2 pairs at 2.60 Å and all of the Ni1–Rh1 pairs at 3.87 Å (0.5 to 0.7 μB on Rh)", "energy_meV_per_magnetic_atom": 14.4}, {"order": "spins opposed in none of the Ni1–Ni2 pairs at 2.56 Å, none of the Ni2–Rh2 pairs at 2.60 Å and all of the Ni1–Rh1 pairs at 3.87 Å (0.5 to 0.8 μB on Rh)", "energy_meV_per_magnetic_atom": 14.4}]}, "ground_state": {"method": "r²SCAN", "program": "dft", "energy_above_hull_meV_per_atom": 49}, "notes_on_the_results": {"notes": ["By their coarse meshes of k-points, the list's energies can be several meV off.", "The polarisation is averaged over about 0.1 eV, and is negative since it favours the minority spin.", "This is the lowest state found from 35 collinear starts. The list's distances and energies, per Ni or Rh atom, are from rougher runs with fewer k-points, on the structure relaxed from parallel spins. With the two compared states relaxed and with the full k-points, the best other state lies 13.3 meV per Ni or Rh atom higher. The list leaves out further states, from +36 up.", "The ground state leaves out spin–orbit coupling, which is strong on Rh, and can change or remove the moments, and with them the order and any gap."]}}